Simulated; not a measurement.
{"formula": "C12H12O6P2", "space_group": "P2_1/c", "property": "refractive index and optical absorption", "method": {"name": "r²SCAN+rVV10 by independent particles, moved to HSE06's gap, without excitons, local fields, phonons or spin–orbit coupling", "program": "dft", "known_error": "In our tests on three crystals of molecules or rare-gas atoms the refractive index was 6 to 9% too high, partly because their relaxed cells are denser than the measured ones."}, "notes": ["Local fields, which are strong in a molecule or a molecular ion, would lower the index most along its bonds, and can halve the birefringence, though they hardly changed a carbonate's.", "The onsets rest on HSE06's gap, which is too narrow in such crystals, and leave out excitons, which lower a real edge and so take back much of that error, or reverse it. In our two tests, that gap lay 0.3 and 0.4 eV above the measured edge of absorption.", "Coordinates of k are in the reciprocal axes of the conventional cell.", "The remaining notes are on the crystal's structure and ground state.", "In a crystal of molecules, the gap in r²SCAN+rVV10 was typically 35 to 45% narrower than by G₀W₀ in our tests."], "values": {"refractive_index_at_long_wavelengths": 1.84, "electronic_permittivity": 3.38, "refractive_index_at_589_nm": 1.91, "refractive_index_at_589_nm_by_polarisation": {"along b": 1.65, "at 30° from c": 1.85, "at 20° from a": 2.19}, "birefringence_at_long_wavelengths": 0.428, "birefringence_at_589_nm": 0.533, "abbe_number": 15, "onset_of_direct_absorption_at_1_per_μm_eV": 4.0, "onset_above_band_gap_eV": 0.17, "onset_of_direct_absorption_at_10_per_μm_eV": 4.04, "direct_absorption_at_589_nm_per_μm": 0, "efficiency_of_an_ideal_solar_cell_0.5_μm_thick_by_direct_absorption_percent": 0.0}, "structure": {"cell": {"a": 13.05, "b": 6.896, "c": 6.628, "beta": 100.14}, "sites": [["C", "4e", 0.0498, 0.0019, 0.461], ["C", "4e", 0.0544, 0.0698, 0.2632], ["C", "4e", 0.143, 0.562, 0.0814], ["C", "4e", 0.1478, 0.0785, 0.1913], ["C", "4e", 0.2366, 0.5543, 1.01], ["C", "4e", 0.2401, 0.0181, 0.3146], ["H", "4e", 0.0153, 0.6182, 0.3373], ["H", "4e", 0.1447, 0.6183, 0.2344], ["H", "4e", 0.1488, 0.1319, 0.0377], ["H", "4e", 0.307, 0.6053, 0.107], ["H", "4e", 0.3636, 0.1139, 0.9041], ["H", "4e", 0.4909, 0.6766, 0.7848], ["P", "4e", 0.3604, 0.0408, 0.2245], ["O", "4e", 0.3367, 0.0085, 0.9886], ["O", "4e", 0.4087, 0.2382, 0.2753], ["O", "4e", 0.4249, 0.6308, 0.83]], "relaxed_in": "r²SCAN+rVV10", "starting_structure": "a measured one from the Crystallography Open Database"}, "ground_state": {"method": "r²SCAN+rVV10", "program": "dft", "energy_above_hull_meV_per_atom": 107, "magnetic_order": "none"}, "notes_on_the_results": {"notes": ["Every transition is moved up by 0.64 eV, which makes the least direct gap 3.89 eV, as in HSE06. The band gap in HSE06 is 3.83 eV, and without phonons nothing is absorbed between the two.", "The transition across r²SCAN+rVV10's least direct gap, at the zone-boundary point k = (0.5, 0, 0), is weak: its Kane energy 2|p|²/m is 0.01 eV, as a mean over polarisations. The first transition at that point whose mean Kane energy is 1 eV or more lies 0.25 eV higher.", "Some polarisation reaches 1 per μm at 3.99 eV, and at 4.09 eV all of them do, a spread of 0.10 eV. The first polarisation lies at 35° from a and the last at 36° from c, 81° apart.", "Up to 11 eV, the mean ε₂, smoothed by 0.1 eV, has 5 peaks, of which the lowest in energy and the most prominent are 9.1 at 4.2 eV, 1.9 at 4.9 eV, 4.5 at 5.6 eV and 2.9 at 6.5 eV."]}, "run_times": {"this_property": ["HSE06 single point with band energies (64 atoms, 12 k-points, bands at 7 k-points): 40 s on 16 vCPUs (Intel Xeon).", "r²SCAN+rVV10 single point with independent-particle optics (64 atoms, 36 k-points, 18-point k-mesh for the optics, 253 bands, k·p interpolation between the k-points): 39 s on 16 vCPUs (AMD EPYC).", "r²SCAN+rVV10 single point with independent-particle optics (64 atoms, 36 k-points, 1 k-point for the optics, 88 empty bands): 25 s on 16 vCPUs (AMD EPYC).", "Together these used 28 vCPU-minutes."]}}